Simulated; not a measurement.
{"formula": "NdCu3Ru4O12", "space_group": "Im-3", "property": "magnetic ordering temperature, exchange couplings and magnons", "method": {"name": "r²SCAN linear response, with a classical Monte Carlo", "program": "Our DFT code and UppASD 6.0.2"}, "notes": ["These values belong to the calculated collinear order, which may well not be the real one, and another order would have others.", "The spins are turned slightly, with all the electrons free to relax, and the energy is mapped on E = −Σ J e·e over pairs of unit vectors, so a positive J favours parallel spins.", "The response leaves out the U with which the crystal was relaxed.", "The model leaves out anisotropy, which can hold a collinear order against a small gain.", "The Curie–Weiss temperature is much rougher than an ordering temperature, and can have the wrong sign where couplings compete.", "A coupling's neighbours are the number of such pairs that an atom of its first site has, on average.", "The remaining notes are on the crystal's structure and ground state.", "Nd is calculated as trivalent, with its 4f electrons held in the core, so their moment and levels are left out. Its PAW file is pslibrary's, regenerated with an added f projector that was set by agreement with VASP.", "r²SCAN+U can choose the wrong magnetic order, or give one to a crystal that really has none."], "caution": "Some of these results are doubtful; see the notes after them.", "values": {"curie_temperature_without_4f_moments_K": null, "mean_field_temperature_without_4f_moments_K": null, "curie_weiss_temperature_without_4f_moments_K": 249, "model_keeps_the_order": false, "magnon_bandwidth_meV": null, "mean_spins_with_what_they_induce_μB": {"Cu": 0.74, "Ru": 1.76}, "chief_couplings": [{"pair": "Cu–Ru", "distance_Å": 3.24, "neighbours": 2.67, "spins": "opposed", "J_meV": -11.1}, {"pair": "Cu–Ru", "distance_Å": 3.24, "neighbours": 5.33, "spins": "parallel", "J_meV": 10.0}, {"pair": "Cu–Ru", "distance_Å": 6.2, "neighbours": 24, "spins": "33% opposed", "J_meV": {"from": -0.2, "to": 0.8}}, {"pair": "Cu–Cu", "distance_Å": 3.74, "neighbours": 1.33, "spins": "opposed", "J_meV": 0.8}, {"pair": "Cu–Cu", "distance_Å": 3.74, "neighbours": 1.33, "spins": "parallel", "J_meV": -0.3}, {"pair": "Cu–Cu", "distance_Å": 3.74, "neighbours": 1.33, "spins": "opposed", "J_meV": 0.2}, {"pair": "Cu–Cu", "distance_Å": 7.48, "neighbours": 6, "spins": "parallel", "J_meV": {"from": -2.8, "to": 1.0}}, {"pair": "Ru–Ru", "distance_Å": 3.74, "neighbours": 6, "spins": "parallel", "J_meV": {"from": 15.5, "to": 21.8}}, {"pair": "Ru–Ru", "distance_Å": 5.29, "neighbours": 12, "spins": "parallel", "J_meV": {"from": -6.0, "to": -1.8}}, {"pair": "Ru–Ru", "distance_Å": 6.48, "neighbours": 2, "spins": "parallel", "J_meV": -3.3}, {"pair": "Ru–Ru", "distance_Å": 6.48, "neighbours": 6, "spins": "parallel", "J_meV": -1.3}, {"pair": "Ru–Ru", "distance_Å": 7.48, "neighbours": 4, "spins": "parallel", "J_meV": -1.9}, {"pair": "Ru–Ru", "distance_Å": 7.48, "neighbours": 2, "spins": "parallel", "J_meV": -0.3}]}, "structure": {"cell": {"a": 7.482}, "sites": [["Nd", "2a", 0, 0, 0], ["Cu", "6b", 0, 0.5, 0.5], ["Ru", "8c", 0.25, 0.25, 0.25], ["O", "24g", 0, 0.1743, 0.3035]], "relaxed_in": "r²SCAN+U (U = 3 eV on Cu)", "starting_structure": "a measured one from the Crystallography Open Database"}, "ground_state": {"method": "r²SCAN+U", "program": "our DFT code", "energy_above_hull_meV_per_atom": 22, "magnetic_order_without_4f_moments": "ferrimagnetic", "kind_of_order_is_decided_in_this_method": false}, "notes_on_the_results": {"notes": ["An oxide or a halide without a gap is often a false metal, whose couplings can be far from the real crystal's.", "In this calculation it is a metal. The moment on O (0.23 μB) counts as induced, and not as a spin. Induced moments are by Hirshfeld's partitioning. The 4f spins of Nd are left out, since those electrons are held in the core. So these results are for the other spins alone. In the real crystal the 4f spins couple to those, which can change the order, its temperature and its magnons, most where the other spins' own couplings are weak.", "All of one atom's couplings add up to: Cu +78.8, Ru +117 meV. In such a sum each counts as positive where it favours this order. The model fades them out between 12 and 24 Å, and each sum is of the faded ones, though the chief couplings are given whole. Pairs that the crystal's symmetry relates have different couplings in this order, which no Heisenberg model on a rigid lattice would give. The couplings are therefore averaged for all but the magnons, and then add up to: Cu +9.84, Ru +62.4 meV. In the model, parallel spins lie 8.0 meV per spin below this order, with the structure held.", "Cooled in UppASD, the model ends in another collinear order, 8.0 meV per spin below this order. That gain is 28.7% of the cooled state's energy. In that state the Cu–Ru pairs at 3.24 Å that are opposed in this order have a mean cosine of +1.00, and the Cu–Ru pairs at 6.20 Å that are opposed in this order have a mean cosine of +1.00.", "In a classical Monte Carlo (UppASD) the cooled state orders at 117 K, against 249 K in mean field. Since that state isn't the collinear order that was calculated, neither of its temperatures is given as a value. Pairs with the small moments of Cu carry 45% of the couplings. Such moments change their size as they turn, which the model leaves out, so the temperatures are rough. In a ferrimagnet the Curie–Weiss temperature describes only the susceptibility far above the transition, and says little about the transition itself.", "The response is on a k-mesh of 500 points, with a smearing of 0.1 eV.", "A metal's distant couplings converge slowly. In our test on 142 metals of up to 16 atoms, by the force theorem, a k-mesh 1.5 times as fine, with the couplings faded out by 36 Å, changed the mean-field temperature by a median 1%. It changed those stiffnesses and magnon speeds that we would give as values by a median 3%, and one in ten by over 14%, and it reversed the order's stability against small turns in 9 of the metals.", "The remaining notes are on the crystal's structure and ground state.", "The magnetic order is undecided, since the lowest states are too close to rank with confidence.", "The crystal comes out as a metal with its U, which suits insulators: a U favours moments, and an order of charges or orbitals that would open a gap can be missed.", "The ground state leaves out spin–orbit coupling, which is strong on Ru, and can change or remove the moments, and with them the order and any gap."]}, "run_times": {"this_property": ["Our DFT code, r²SCAN single point (20 atoms, 72 k-points, spin-polarised, light settings): 35 s on 4 vCPUs (AMD EPYC).", "Our DFT code, r²SCAN single point with exchange couplings (20 atoms, 500 k-points, spin-polarised): 12 min on 16 vCPUs (Intel Xeon).", "UppASD, classical Heisenberg Monte Carlo temperature scan with the model's ground state and spin waves (7 spins and 6,825 couplings per cell, supercells of some thousands of spins): 7.1 min on 4 vCPUs (AMD EPYC).", "Together these used 3.7 vCPU-hours."]}}